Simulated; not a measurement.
{"formula": "PtS", "space_group": "P4_2/mmc", "property": "point defect", "of": {"defect": "Ni on Pt's site"}, "method": {"name": "HSE06 supercell at one k-point, with the atoms held where r²SCAN left them after a search in PBEsol, and corrected for its size", "program": "VASP 6.6.1, with our DFT code for the band gap and the permittivities, and pydefect 0.10.1 for the correction", "known_error": "Twelve levels of V to Ni in five semiconductors, none an oxide or halide, lay 0.2 eV too near the valence band on average and up to 0.75."}, "notes": ["Charges from +2 to −2 were calculated, in a supercell of 48 atoms whose images lie 9.9 Å apart. There, at one k-point, VASP relaxed 19 defect structures with PBEsol, and then, with r²SCAN, the best at each charge that the defect held. A relaxation stops, often at its first step in the second functional, once it is predicted to gain under 4 meV more in the first or 8 meV in the second, and that gain is counted. One that runs out of steps may have up to 50 meV left. The size correction (after Kumagai and Oba) uses a static permittivity of 12.3 to 16.5 by axis.", "Where Ni has a partly filled d or f shell, its levels are less sure, since its structures and spins are r²SCAN's, and a hybrid too can misplace such a shell.", "An electron that might trap itself beside it wasn't sought. Only the nearest neighbours are listed, so longer bonds may be left out."], "caution": "The crystal's structure or ground state is in some doubt; see the notes after the results.", "values": {"host_band_gap_eV": 1.66, "stable_charges": [0, -1], "transition_levels": [{"charges": "0/-1", "above_valence_band_eV": 1.29, "below_conduction_band_eV": 0.37}]}, "structure": {"cell": {"a": 3.495, "c": 6.112}, "sites": [["Pt", "2c", 0, 0.5, 0], ["S", "2e", 0, 0, 0.25]], "relaxed_in": "r²SCAN", "starting_structure": "a measured one from the Crystallography Open Database"}, "ground_state": {"method": "r²SCAN", "program": "our DFT code", "energy_above_hull_meV_per_atom": 0, "magnetic_order": "none"}, "notes_on_the_results": {"notes": ["VASP then ran HSE06 on two of the defect's structures and on the perfect cell, with the atoms held. Those are the states that were stable in r²SCAN or might become so, and the hybrid hasn't tested any other charge. The valence-band top is the perfect cell's highest level, moved by r²SCAN's step from its k-point to the true top, and the gap of 1.7 eV is HSE06's by our DFT code. These values leave out spin–orbit coupling, which narrows the ground state's gap by 0.09 eV.", "As the Fermi level rises through the gap, the defect's charge goes from 0 to −1. (0/−1) lies 1.29 eV above the valence-band top and 0.37 eV below the conduction-band bottom. No positive state was found to be stable in the gap.", "Counting from the valence-band top, the study from r²SCAN's energies, in the same gap, has no level in the gap.", "At a charge of 0, it has 4 S at 2.22 Å, where Pt had 4 S at 2.32 Å. At a charge of −1, with one unpaired electron and 81% of the atoms' spin on one Ni, it has 4 S at 2.25 Å, where Pt had 4 S at 2.32 Å.", "The remaining notes are on the crystal's structure and ground state.", "Learned potentials relaxed some other structures of this formula and put them higher, and DFT didn't calculate them, so one may still be lower.", "At its size, the gap in r²SCAN is typically 20 to 40% too narrow, by our tests, and can be under half the real one."]}, "run_times": {"this_property": ["Our DFT code, r²SCAN single point (4 atoms, 128 k-points): 1 s on 4 vCPUs (AMD EPYC).", "Our DFT code, HSE06 single point with band energies (4 atoms, 216 k-points, bands at 2 k-points): 30 s on 16 vCPUs (AMD EPYC).", "Our DFT code, r²SCAN single point with band energies (4 atoms, 405 k-points, bands at 4 k-points): 3 s on 4 vCPUs (AMD EPYC).", "Our DFT code, r²SCAN DFPT Γ-point phonons, permittivity and Born charges with their ground state (4 atoms, 486 k-points, 800-point k-mesh for the field's response in a reduced basis): 63 s on 16 vCPUs (AMD EPYC).", "pydefect, finite-size charge corrections, 20 runs: 2 s each on 4 vCPUs, summing to 40 s.", "Its runs, timed or not, include those on the perfect crystal, and the semilocal search for the defect's structures."]}}